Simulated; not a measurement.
{"formula": "Na3Hg2F8", "space_group": "C2/m", "property": "orbital make-up of the electronic states", "method": {"name": "r²SCAN, with Löwdin's projections of the states", "program": "our DFT code", "known_error": "In our tests on 61 crystals, our DFT code and VASP agreed within 0.05 eV on a centre and 1 point on a share nine times in ten, but another choice of orbitals often changes a share by 10 to 60% of itself, and typically moves a centre by 0.1 eV, or by 0.3 for an early metal's d and 0.7 for a metal's p."}, "notes": ["Our DFT code projects the states on free atoms' orbitals, made orthogonal by Löwdin's method, and our own script averages over energy, so counts and shares are approximate.", "A shell's centre is the mean energy of the middle 80% of its filled states, over all its element's atoms, and its marks are the means around their 10% and 90% points. Its count includes its share of the bonds, so a formally empty shell has one too.", "What a shell has below the lowest energy that is counted, as in the 2s bands of N, O and F, is left out, so its count can be short.", "Energies are from the Fermi level, and states are counted down to −12 eV, or −17 for Hg 5d. A shell may have gaps between its marks, so its centre is a mean and needn't be a level. Weight in a distant band can pull a mark far out, and the centre too.", "Densities of states are of both spins, and are converged to about 5%, except beside narrow peaks and in dips. Those at the Fermi level are averaged over about 0.1 eV, so beside a steep edge they take in its tail.", "The rest of the states lies in shells that aren't named, such as most elements' outer s, or in no orbital, as between the atoms. Most metals' empty p shells aren't projected on, so their neighbours' counts and shares take in part of that weight.", "These states are calculated without spin–orbit coupling, which would split Hg 5d.", "The remaining notes are on the crystal's structure and ground state.", "Without a U, r²SCAN can turn an insulating oxide or halide with moments into a metal.", "r²SCAN can give a metal moments that are too large, or that the real one lacks, and can choose the wrong order."], "caution": "The crystal's structure or ground state is in some doubt; see the notes after the results.", "structure": {"cell": {"a": 9.714, "b": 7.101, "c": 5.413, "beta": 94.02}, "sites": [["Na", "2a", 0, 0, 0], ["Na", "4h", 0, 0.2426, 0.5], ["Hg", "4i", 0.3072, 0, 0.9383], ["F", "4i", 0.1283, 0, 0.6791], ["F", "4i", 0.4525, 0, 0.2542], ["F", "8j", 0.1511, 0.2064, 0.1716]], "relaxed_in": "r²SCAN", "starting_structure": "a calculated one from the Alexandria database"}, "values": {"filled_shells": {"Hg 5d": {"electrons_per_atom": 9.7, "centre_eV": -4.45, "lower_mark_eV": -5.6, "upper_mark_eV": -1.3}, "F 2p": {"electrons_per_atom": 5.7, "centre_eV": -2.32, "lower_mark_eV": -4.6, "upper_mark_eV": -1.1}}, "states_at_the_fermi_level_per_eV_per_atom": 0.41, "mean_states_per_eV_per_atom_in_ranges_from_the_fermi_level": {"−1.5 to 0 eV": 0.56, "−0.3 to 0 eV": 0.25, "0 to 0.3 eV": 0.26, "0 to 1.5 eV": 0.051}, "shares_at_the_fermi_level_percent": {"F 2p": 66, "Hg 5d": 33, "the rest": 2}, "states_at_the_fermi_level_per_eV_per_atom_of_its_element": {"Hg 5d": 0.87, "F 2p": 0.44}}, "ground_state": {"method": "r²SCAN", "program": "our DFT code", "energy_above_hull_meV_per_atom": 50, "magnetic_order": "ferromagnetic", "kind_of_order_is_decided_in_this_method": false}, "notes_on_the_results": {"notes": ["Within 1.5 eV of the Fermi level the density of states, per eV and atom and averaged over about 0.1 eV, is highest (1.84) at the lower end of that range. Within 1.5 eV of the Fermi level it is lowest (0.000) at the upper end of that range.", "The remaining notes are on the crystal's structure and ground state.", "The magnetic order is undecided, since the lowest states are too close to rank with confidence."]}, "run_times": {"this_property": ["Our DFT code, r²SCAN single point with density of states (13 atoms, 252 k-points, 12×12×12 k-mesh for the density of states, spin-polarised): 95 s on 16 vCPUs (Intel Xeon)."]}}